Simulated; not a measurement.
{"formula": "La2HfN2Te2", "space_group": "I4/mmm", "property": "band gap under pressure", "method": {"name": "r²SCAN, from cells of slightly less and more volume with the shape and atoms relaxed, at 0 K", "program": "dft", "known_error": "In our tests of r²SCAN on nine mostly stiff crystals without moments, the gap's dE/d ln V was on average 1.0 eV from the measured one and its dE/dP 7 meV per GPa, though a soft crystal's error per GPa can be many times that."}, "notes": ["The slopes leave out spin–orbit coupling, which can change them.", "The remaining notes are on the crystal's structure and ground state.", "With spin–orbit coupling a gap in r²SCAN is usually too narrow, so it needn't be nearer the real one than the gap without."], "caution": "Some of these results are doubtful; see the notes after them.", "structure": {"cell": {"a": 4.319, "c": 17.189}, "sites": [["La", "4e", 0, 0, 0.3997], ["Hf", "2a", 0, 0, 0], ["N", "4c", 0, 0.5, 0], ["Te", "4e", 0, 0, 0.1747]], "relaxed_in": "r²SCAN", "starting_structure": "a calculated one from the Alexandria database"}, "values": {"gap_slope_with_pressure_meV_per_GPa": -41.0, "gap_slope_with_log_volume_eV": 1.47, "least_direct_gap_slope_with_log_volume_eV": 1.47, "hydrostatic_bulk_modulus_GPa": 35.8}, "ground_state": {"method": "r²SCAN", "program": "dft", "energy_above_hull_meV_per_atom": 73, "band_gap_eV": 0.93, "band_gap_with_spin_orbit_eV": 0.71, "magnetic_order": "none"}, "notes_on_the_results": {"notes": ["With 2% less and more volume (steps of 0.02 in ln V), and the shape and atoms relaxed, the pressure changes by +0.88 and −0.55 GPa, which is a bulk modulus of 35.8 GPa. Each 1% of volume changes a by 0.03% and c by 0.93%.", "The r²SCAN gap changes by −35 meV when squeezed and by +23 meV when stretched, so dE/d ln V is 1.47 eV and dE/dP is −41.0 meV per GPa. The two sides differ, so that slope is rough.", "The gap stays direct, so the least direct gap has nearly the same slope.", "The remaining notes are on the crystal's structure and ground state.", "Without spin–orbit coupling, a narrow gap in r²SCAN of a compound of Sb, Te, Hg or Tl can be too wide as well as too narrow."]}, "run_times": {"this_property": ["r²SCAN relaxation in a fixed cell, 7 runs (7 atoms, 243 k-points): from 11 s (1 step) to 21 s (4 steps) on 4 vCPUs (AMD EPYC), summing to 2.1 min.", "r²SCAN single point with band energies, 3 runs (7 atoms, 147 k-points, bands at 39 k-points): 10 s each on 4 vCPUs (AMD EPYC), summing to 30 s.", "Together these used 10 vCPU-minutes."]}}